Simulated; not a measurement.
{"formula": "Ba3GeO", "space_group": "Imma", "property": "Bader charges", "method": {"name": "r²SCAN+rVV10, with Bader's analysis of the density", "program": "our DFT code", "known_error": "In our tests on over 100 crystals, our DFT code's and VASP's mean charges of an element differed by 0.01 e in the median, and by about 0.3 e at most, in perchlorates, where our DFT code's match a calculation with all the electrons."}, "notes": ["A Bader charge is not an oxidation state: in a salt it's usually smaller, and in an alloy it also counts how the atoms share the space.", "Our own script averages the atoms' charges, and gives any maximum of the density on a bond between two like atoms of a non-metal or metalloid to those atoms."], "caution": "The crystal's structure or ground state is in some doubt; see the notes after the results.", "values": {"mean_charges_e": {"Ba": 1.21, "Ge": -2.14, "O": -1.49}, "mean_basin_volumes_Å3": {"Ba": 28.8, "Ge": 49.6, "O": 16.0}}, "structure": {"cell": {"a": 7.532, "b": 10.717, "c": 7.544}, "sites": [["Ba", "4e", 0, 0.25, 0.0784], ["Ba", "8g", 0.25, 0.5405, 0.25], ["Ge", "4e", 0, 0.25, 0.5109], ["O", "4a", 0, 0, 0]], "relaxed_in": "r²SCAN+rVV10", "starting_structure": "a calculated one from the Alexandria database"}, "ground_state": {"method": "r²SCAN+rVV10", "program": "our DFT code", "energy_above_hull_meV_per_atom": 0, "magnetic_order": "none"}, "notes_on_the_results": {"notes": ["The remaining notes are on the crystal's structure and ground state.", "In r²SCAN+rVV10, a gap as narrow as this crystal's is often half the real one, or less."]}, "run_times": {"this_property": ["Our DFT code, r²SCAN+rVV10 single point with Bader charges (10 atoms, 5×5×5 k-mesh): 28 s on 4 vCPUs (AMD EPYC)."]}}